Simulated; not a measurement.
{"formula": "LiMn4O8", "space_group": "P2_12_12_1", "property": "orbital make-up of the electronic states", "method": {"name": "r²SCAN+U (U = 1.7 eV on Mn), with Löwdin's projections of the states", "program": "our DFT code", "known_error": "In our tests on eleven compounds of Cr to Ni, VASP's U, which acts on other orbitals than our DFT code's, gave the d states 1 to 9 points more of the valence edge, in one made the lowest empty state another band's, and moved the d states' centre up by up to 0.4 eV and the anion's p down by up to 0.6 in the five where those were compared, while another choice of orbitals often changes a share by 10 to 60% of itself."}, "notes": ["Our DFT code projects the states on free atoms' orbitals, made orthogonal by Löwdin's method, and our own script averages over energy, so counts and shares are approximate.", "A shell's centre is the mean energy of the middle 80% of its filled states, over all its element's atoms, and its marks are the means around their 10% and 90% points. Its count includes its share of the bonds, so a formally empty shell has one too.", "What a shell has below the lowest energy that is counted, as in the 2s bands of N, O and F, is left out, so its count can be short.", "Energies are from the valence-band top, and states are counted down to −12 eV. A shell may have gaps between its marks, so its centre is a mean and needn't be a level. Weight in a distant band can pull a mark far out, and the centre too.", "The U lowers the filled states of the shell that it acts on and raises the empty ones, so these figures depend on its size.", "The shares of the highest filled and the lowest empty state are means over any states that are degenerate with them. Those within 0.3 eV can differ, since a flatter band nearby can outweigh that state.", "The rest of the states lies in shells that aren't named, such as most elements' outer s, or in no orbital, as between the atoms. Most metals' empty p shells aren't projected on, so their neighbours' counts and shares take in part of that weight.", "The remaining notes are on the crystal's structure and ground state.", "In our tests on oxides, the gap in r²SCAN with a U missed measured ones by 0.5 eV on average, and was about as often too wide as too narrow.", "r²SCAN+U can choose the wrong magnetic order, or give one to a crystal that really has none.", "With a U, an order of the d orbitals can distort a crystal far more than it really does."], "caution": "The crystal's structure or ground state is in some doubt; see the notes after the results.", "values": {"filled_shells": {"Mn 3d": {"electrons_per_atom": 4.8, "centre_eV": -4.61, "lower_mark_eV": -6.8, "upper_mark_eV": -2.1}, "O 2p": {"electrons_per_atom": 4.9, "centre_eV": -3.87, "lower_mark_eV": -6.2, "upper_mark_eV": -1.8}}, "shares_within_0.3_eV_of_the_valence_band_top_percent": {"O 2p": 53, "Mn 3d": 44, "the rest": 3}, "shares_within_0.3_eV_of_the_conduction_band_bottom_percent": {"Mn 3d": 63, "O 2p": 32, "the rest": 5}, "shares_of_the_highest_filled_state_percent": {"O 2p": 55, "Mn 3d": 43, "the rest": 3}, "shares_of_the_lowest_empty_state_percent": {"Mn 3d": 61, "O 2p": 31, "the rest": 8}}, "structure": {"cell": {"a": 8.079, "b": 8.092, "c": 8.36}, "sites": [["Li", "4a", 0.0052, 0.0047, 0.4991], ["Mn", "4a", 0.1205, 0.8719, 0.8741], ["Mn", "4a", 0.1216, 0.1263, 0.1249], ["Mn", "4a", 0.1251, 0.3825, 0.3658], ["Mn", "4a", 0.127, 0.6243, 0.614], ["O", "4a", 0.1043, 0.8994, 0.1342], ["O", "4a", 0.1051, 0.111, 0.8994], ["O", "4a", 0.1155, 0.616, 0.3865], ["O", "4a", 0.1162, 0.3894, 0.5931], ["O", "4a", 0.1346, 0.631, 0.8466], ["O", "4a", 0.1359, 0.1473, 0.3553], ["O", "4a", 0.1371, 0.3676, 0.1348], ["O", "4a", 0.1456, 0.8572, 0.6197]], "relaxed_in": "r²SCAN+U (U = 1.7 eV on Mn)", "starting_structure": "a measured one from the Crystallography Open Database"}, "ground_state": {"method": "r²SCAN+U", "program": "our DFT code", "energy_above_hull_meV_per_atom": 34, "magnetic_order": "antiferromagnetic"}, "notes_on_the_results": {"notes": ["The remaining notes are on the crystal's structure and ground state.", "The crystal's relaxation began in space group P2_13 with 52 atoms in the primitive cell, and didn't keep that symmetry.", "The electrons with a U may settle in several states, and this is the lowest that a search found in this cell."]}, "run_times": {"this_property": ["Our DFT code, r²SCAN+U single point with density of states (52 atoms, 3×3×3 k-mesh, 7×7×7 k-mesh for the density of states, spin-polarised): 12 min on 16 vCPUs (AMD EPYC)."]}}